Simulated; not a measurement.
{"formula": "SrSnSi3O9", "space_group": "P-6c2", "property": "point defect", "of": {"defect": "P on Si's site"}, "method": {"name": "r²SCAN supercell at one k-point, searched from several starting structures in PBEsol, corrected for its size, and set against HSE06's band edges", "program": "VASP 6.6.1, with our DFT code for the band edges and the permittivity, and pydefect 0.10.1 for the correction"}, "notes": ["Charges from +1 to −1 were calculated, in a supercell of 84 atoms whose images lie 9.9 Å apart. There, at one mean-value k-point, away from Γ, VASP relaxed eleven defect structures with PBEsol, and then, with r²SCAN, the best at each charge that the defect held. A relaxation stops, often at its first step in the second functional, once it is predicted to gain under 4 meV more in the first or 8 meV in the second, and that gain is counted. One that runs out of steps may have up to 50 meV left. The size correction (after Kumagai and Oba) uses a static permittivity of 7.2 to 7.6 by axis.", "The remaining notes are on the crystal's structure and ground state.", "The gap in r²SCAN is typically 20 to 30% too narrow, by our tests."], "caution": "Some of these results are doubtful; see the notes after them.", "values": {"host_band_gap_eV": 5.73, "stable_charges": null, "transition_levels": [{"charges": "+1/0", "above_valence_band_eV": null, "below_conduction_band_eV": null}, {"charges": "0/-1", "above_valence_band_eV": null, "below_conduction_band_eV": null}], "formation_energy_with_fermi_level_at_valence_band_top_eV": {"+1": -2.45, "0": null, "-1": 7.4}, "formation_energy_with_fermi_level_in_mid_gap_eV": 0.42, "growth_for_these_energies": {"favours_the_defect": "most", "chemical_potentials_from_elements_at_0_K_eV": {"P": -2.42, "Si": -3.46}, "in_equilibrium_with": ["elemental Sn", "solid SiO₂ from the Materials Project", "solid SnO₂ from the Materials Project", "solid Sr₃(PO₄)₂ from the Materials Project"]}, "unpaired_electrons": {"+1": 0, "0": 1, "-1": 0}}, "structure": {"cell": {"a": 6.614, "c": 9.902}, "sites": [["Sr", "2a", 0, 0, 0], ["Sn", "2c", "1/3", "2/3", 0], ["Si", "6k", 0.4379, 0.0497, 0.25], ["O", "6k", 0.4157, 0.2852, 0.25], ["O", "12l", 0.0873, 0.3969, 0.1135]], "relaxed_in": "r²SCAN", "starting_structure": "a guess, made by putting other elements into another crystal's structure, and relaxing or resizing it with learned potentials"}, "ground_state": {"method": "r²SCAN", "program": "our DFT code", "energy_above_hull_meV_per_atom": 0, "magnetic_order": "none"}, "notes_on_the_results": {"notes": ["Aligned by the mean electrostatic potential, HSE06's valence-band top lies 0.86 eV below r²SCAN's, and its conduction-band bottom 0.28 eV above r²SCAN's, whose gap is 4.59 eV with the supercell's settings. These values leave out spin–orbit coupling, which hardly changes the ground state's gap. Unless it is said below, a deep level stays put while those edges move, so its depth changes by that edge's shift.", "The charges' crossing (+1/−1) lies 4.93 eV above the valence-band top.", "At a charge of +1, it has 4 O at 1.52 to 1.56 Å, where Si had 4 O at 1.62 Å. At a charge of −1, it has 4 O at 1.48 to 1.57 Å, where Si had 4 O at 1.62 Å, and lies 0.3 Å off the site, and one O atom has moved 0.8 Å off its site. At a charge of 0 the defect has the localised electron. 47% of its orbital is on one Sn, with 41% in all on five O nearby. The Sn's 6 bonds to O, of 2.03 to 2.16 Å, lengthen by between 0.06 and 0.36 Å.", "The following capture's numbers are only for information, and aren't settled, since the energy of one of its two charges isn't. At a charge of 0 the defect can capture a hole from the valence-band top, which frees 4.40 eV. The atoms then move, by 3.8 amu^½ Å in mass-weighted distance, and give 1.91 eV to phonons, so the emission peaks at 2.49 eV. Of that relaxation, 0.39 eV is the correction for the cell's size, mostly for the ions' polarisation beyond it. The motion and its forces are only those within the cell. By the forces that set off that motion, the phonons' mean energy is 65 meV, and so the Huang–Rhys factor is 29. That makes the band 0.83 eV wide at half its height in the cold, and 0.90 eV at 300 K. The two states' parabolas cross 0.81 eV up, which is the classical barrier to capture without light. Any error in HSE06's gap passes into these energies.", "At a charge of 0 the electron is loosely trapped. In our tests such ones came out up to 1.1 eV deeper than in HSE06, so that charge's energy and levels aren't settled.", "These numbers aren't settled, and are only for information. The charges that came out stable are +1, 0 and −1. With the Fermi level at the valence-band top, the formation energy came out at 1.95 eV at a charge of 0. A localised carrier's energy is from an orbital of the distorted cell without it, and moves with its band edge from r²SCAN to HSE06. Counted from the valence-band top, the runs put the level (+1/0) at 4.40 eV and the level (0/−1) at 5.46 eV.", "O₂ is taken as no richer than at 1000 K and 1 bar, and all else is at 0 K. With the Fermi level less than 2.45 eV above the valence-band top its energy is below zero, so it would form until it had pushed the Fermi level back.", "Only the nearest neighbours are listed, so longer bonds may be left out. HSE06 often makes so wide a gap too narrow, by a few tenths of an eV or, in the widest, by over 2 eV, so levels may lie further from one edge or both than is given, and one just inside the true gap may be missed. The edges' error also passes into the formation energies of charged states, and of those with a shallow or localised carrier."], "on_the_method": {"known_error": "Twenty donors' levels were 0.15 eV from measured ones on average, but the seven deeper than 0.1 eV were 0.4 off and the worst 1.4; formation energies were 0.5 eV off for Schottky and Frenkel pairs, nearly all in halides, and a like calculation of neutral oxygen vacancies was 0.8 eV off."}}, "run_times": {"this_property": ["Our DFT code, r²SCAN single point (28 atoms, 48 k-points): 28 s on 4 vCPUs (Intel Xeon).", "Our DFT code, HSE06 single point with band energies (28 atoms, 18 k-points, bands at 1 k-point): 35 s on 16 vCPUs (AMD EPYC).", "Our DFT code, r²SCAN single point with band energies (28 atoms, 75 k-points, bands at 4 k-points): 21 s on 4 vCPUs (Intel Xeon).", "Our DFT code, r²SCAN DFPT Γ-point phonons, permittivity and Born charges with their ground state (28 atoms, 48 k-points, further k-points of its own for the field's response): 81 s on 16 vCPUs (AMD EPYC).", "pydefect, finite-size charge corrections, 14 runs: 2 to 4 s each on 4 vCPUs (AMD EPYC), summing to 40 s.", "Its runs, timed or not, include those on the perfect crystal, and any on an element, but not those behind its hull of competing phases."]}}